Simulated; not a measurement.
{"formula": "SrVMoO6", "space_group": "P1", "property": "effective masses", "method": {"name": "r²SCAN+U without spin–orbit coupling or phonons, as the bare bands' conductivity masses, averaged over each edge's carriers at 300 K", "program": "The DFT code and BoltzTraP2 26.3.1"}, "notes": ["A carrier's mass is the harmonic mean over directions.", "The distance to the next band is the least at one k-point, among the states within 0.1 eV of the edge.", "A density-of-states mass is that of one band with both spins which would hold as many carriers.", "The moments are held in their order, which a real crystal may have lost at 300 K. Another order, even of nearly the same energy, can halve or double a heavy mass.", "Values are capped at 50 mₑ. A heavier mass is only rough, and the interpolation's noise can make it far too light.", "These masses can depend strongly on the U, and with the same U two codes differed by a quarter in one of our tests. Real carriers in such a crystal may hop as small polarons, which are left out.", "Coordinates of k are in the reciprocal axes of the conventional cell.", "The remaining notes are on the crystal's structure and ground state.", "r²SCAN+U can choose the wrong magnetic order, or give one to a crystal that really has none.", "A U can give moments to a compound with one d electron that really has none, as it does the metal SrVO₃, and VO₂, whose ions really pair."], "caution": "Some of these results are doubtful; see the notes after them.", "values": {"electron_mass_mₑ": 6.3, "electron_masses_by_direction_mₑ": {"at 6° from [110]": 3.2, "at 7° from [1−10]": 6.5, "at 2° from the normal to the ab plane": "over 50"}, "electron_density_of_states_mass_mₑ": 8.6, "effective_density_of_conduction_states_at_300_K_per_cm3": 6.3e+20, "conduction_bottom_at": "near k = (0.25, 0.34, 0.09)", "distance_to_the_next_conduction_band_of_its_spin_eV": 0.21, "distance_to_the_conduction_bottom_of_the_other_spin_eV": 0.24, "hole_mass_mₑ": 16, "hole_masses_by_direction_mₑ": {"at 7° from [110]": 8.3, "at 7° from [1−10]": 24, "at 7° from the normal to the ab plane": 46}, "hole_density_of_states_mass_mₑ": 10, "effective_density_of_valence_states_at_300_K_per_cm3": 8.3e+20, "valence_top_at": "near k = (−0.32, 0.32, 0.36)", "distance_to_the_next_valence_band_of_its_spin_eV": 1.92, "distance_to_the_valence_top_of_the_other_spin_eV": 1.95}, "structure": {"cell": {"a": 5.067, "b": 5.121, "c": 5.338, "alpha": 90.75, "beta": 91.43, "gamma": 118.07}, "sites": [["Sr", "1a", 0, 0, 0], ["V", "1a", 0.3291, 0.6701, 0.4457], ["Mo", "1a", 0.6563, 0.317, 0.5235], ["O", "1a", 0.0035, 0.3673, 0.678], ["O", "1a", 0.0034, 0.6081, 0.284], ["O", "1a", 0.3802, 0.0017, 0.6888], ["O", "1a", 0.4078, 0.3837, 0.2757], ["O", "1a", 0.6221, 0.6167, 0.6872], ["O", "1a", 0.6173, -0.0036, 0.2845]], "relaxed_in": "r²SCAN+U (U = 1 eV on V and 2.7 eV on Mo)", "starting_structure": "a calculated one from the Alexandria database"}, "ground_state": {"method": "r²SCAN+U", "program": "dft", "energy_above_hull_meV_per_atom": 94, "magnetic_order": "ferromagnetic", "kind_of_order_is_decided_in_this_method": false}, "notes_on_the_results": {"notes": ["Electrons, whose edge lies at a point near k = (0.25, 0.34, 0.09): 3.21 mₑ at 6° from [110], 6.46 at 7° from [1−10] and 86 at 2° from the normal to the ab plane, with a harmonic mean of 6.28. Their density-of-states mass, that of one band with both spins which would hold as many carriers as all their valleys do, is 8.60 mₑ. At the edge's own wavevector, the next band of its spin lies 0.48 eV higher. Among the states within 0.1 eV of the edge, that vertical distance falls to about 0.21 eV. The other spin's edge lies about 0.24 eV higher.", "The gap of these bands, 1.18 eV, is well under HSE06's, 2.57, but HSE06 can overstate the gaps of such compounds, so either may be the nearer.", "The remaining notes are on the crystal's structure and ground state.", "The magnetic order is undecided, since the lowest states are too close to rank with confidence."], "on_the_method": {"known_error": "We have no test on magnets or on bands as narrow as its electrons' and holes', whose masses depend strongly on the functional and the U, and whose real carriers often hop as small polarons."}}, "run_times": {"this_property": ["r²SCAN+U single point with band energies, 5 runs (9 atoms, 384 k-points, spin-polarised): from 19 s (bands at 2 k-points) to 43 s (bands at 320 k-points) on 16 vCPUs (AMD EPYC), summing to 2.7 min.", "BoltzTraP2, band interpolation and Boltzmann transport (9 atoms, 4 bands, 476 irreducible k-points): 7 s on 4 vCPUs (AMD EPYC).", "Together these used 44 vCPU-minutes."]}}